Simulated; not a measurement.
{"formula": "Pb2ZrTiO6", "space_group": "Cm", "property": "Pockels effect", "method": {"name": "r²SCAN perturbation theory for χ⁽²⁾, the Raman tensors, the Born charges and the vibrations at Γ, in a clamped cell at 0 K and at low optical frequency", "program": "The DFT code, with our own scripts for combining those by Veithen, Gonze and Ghosez's formula", "known_error": "In our tests on ten bulk crystals with gaps over 1.5 eV in r²SCAN, a main entry was typically 16% from the measured one and 0.6 to 1.3 times it, but three or four times off against films of AlN and GaN, and other entries were rougher."}, "notes": ["r is in Voigt's notation, with x, y and z along a, b and c. Symmetry gives the entries that aren't listed, and all change sign in the inverted crystal.", "Each largest value is over all polarisations of the light and directions of the field. The field's sense, which isn't given, is the one that makes r positive, and its parts' signs follow that.", "A field E changes the refractive index n by −n³rE/2.", "A direction in square brackets is a lattice vector's.", "The electrons' and the ions' parts are given for the six largest entries only.", "Where a cation has a lone pair, as Pb, Bi and Sn can, r²SCAN can greatly overstate the polar distortion, as it did in PbTiO₃ and Sn₂P₂S₆.", "The values leave out spin–orbit coupling.", "The remaining notes are on the crystal's structure and ground state.", "In a wide-gap oxide of Ti, V, Nb, Ta, Mo or W, the gap in r²SCAN is typically 0 to 15% below the measured edge of absorption, by our tests.", "With spin–orbit coupling a gap in r²SCAN is usually too narrow, so it needn't be nearer the real one than the gap without."], "caution": "The crystal's structure or ground state is in some doubt; see the notes after the results.", "structure": {"cell": {"a": 5.962, "b": 5.804, "c": 7.983, "beta": 90.44}, "sites": [["Pb", "2a", 0, 0, 0], ["Pb", "2a", 0.001, 0, 0.5207], ["Zr", "2a", 0.4454, 0, 0.2727], ["Ti", "2a", 0.4693, 0, 0.7731], ["O", "2a", 0.3984, 0, 0.0136], ["O", "2a", 0.4001, 0, 0.5399], ["O", "4b", 0.1559, 0.2506, 0.7797], ["O", "4b", 0.1641, 0.2363, 0.2844]], "relaxed_in": "r²SCAN", "starting_structure": "a calculated one from the Alexandria database"}, "values": {"largest_r_pm_per_V": 30.2, "largest_n3r_pm_per_V": 404, "largest_n3r_over_the_permittivity_along_the_field_pm_per_V": 7.34, "of_the_largest_r": {"light_polarised": "along [1 0 −1]", "field": "at θ = 6° from z and φ = 180° from x", "electrons_part_pm_per_V": 1.4, "ions_part_pm_per_V": 28.8, "clamped_permittivity_along_the_field": 145.0, "vibrations_that_give_most": [{"frequency_cm-1": 54, "part_pm_per_V": 21.5, "kinetic_energy": "49% on O, 34% on Pb and 11% on Zr"}, {"frequency_cm-1": 210, "part_pm_per_V": 4.16, "kinetic_energy": "53% on Zr and 38% on O"}]}, "of_the_largest_n3r_over_the_permittivity": {"light_polarised": "along [1 0 −1]", "field": "at θ = 68° from z and φ = 180° from x", "refractive_index": 2.37, "r_pm_per_V": 14.0, "electrons_part_pm_per_V": 1.53, "ions_part_pm_per_V": 12.5, "clamped_permittivity_along_the_field": 25.4, "vibrations_that_give_most": [{"frequency_cm-1": 54, "part_pm_per_V": 3.95, "kinetic_energy": "49% on O, 34% on Pb and 11% on Zr"}, {"frequency_cm-1": 349, "part_pm_per_V": 1.91, "kinetic_energy": "62% on O and 38% on Ti"}]}, "r_pm_per_V": {"r53": 25.2, "r33": -11.9, "r11": 9.92, "r23": -7.78, "r13": 5.15, "r31": 4.69, "r42": -3.81, "r51": 3.63, "r62": 1.17, "r21": 0.48}, "electrons_parts_pm_per_V": {"r53": 1.22, "r33": -0.18, "r11": 1.17, "r23": -0.22, "r13": -0.01, "r31": 1.11}, "ions_parts_pm_per_V": {"r53": 24.0, "r33": -11.7, "r11": 8.75, "r23": -7.56, "r13": 5.16, "r31": 3.58}, "refractive_indices_for_light_polarised": {"at θ = 79° from z and φ = 180° from x": 2.321, "at θ = 11° from z and φ = 0° from x": 2.435, "along b": 2.458}}, "measured": ["Measured on PbZr0.5Ti0.5O3 (alloy, P4mm): refractive index 2.54 (film, ellipsometry at 633 nm)."], "ground_state": {"method": "r²SCAN", "program": "dft", "energy_above_hull_meV_per_atom": 29, "magnetic_order": "none"}, "notes_on_the_results": {"notes": ["The electrons' response keeps r²SCAN's own gap, which is about 3.2 eV on its k-mesh, though a mesh can miss the band edges. The cell is clamped, as above its acoustic resonances, so the part that a piezoelectric strain adds is left out.", "An assumed error of 0.06 eV/Å² in the force constants could change the largest r by about 4.24 pm/V.", "The product n³r is largest for about the same light and field as r.", "The remaining notes are on the crystal's structure and ground state.", "Another structure of this formula, one from the Materials Project in space group P4mm, lies 8 meV per atom below the crystal."]}, "run_times": {"this_property": ["r²SCAN DFPT Raman tensors and χ⁽²⁾ with their ground state (10 atoms, 32 k-points, 108-point k-mesh for the density and further k-points of its own for the field's response): 43 s on 16 vCPUs (AMD EPYC).", "r²SCAN DFPT Γ-point phonons, permittivity and Born charges with their ground state (10 atoms, 64 k-points, further k-points of its own for the field's response): 21 s on 16 vCPUs (AMD EPYC).", "r²SCAN DFPT Γ-point phonons with their ground state (10 atoms, 300 k-points): 40 s on 16 vCPUs (AMD EPYC).", "Together these used 28 vCPU-minutes."]}}